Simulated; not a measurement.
{"formula": "CeZnPN", "space_group": "R-3m", "property": "orbital make-up of the electronic states", "method": {"name": "r²SCAN, with Löwdin's projections of the states", "program": "our DFT code", "known_error": "In our tests on 61 crystals, our DFT code and VASP agreed within 0.05 eV on a centre and 1 point on a share nine times in ten, but another choice of orbitals often changes a share by 10 to 60% of itself, and typically moves a centre by 0.1 eV, or by 0.3 for an early metal's d and 0.7 for a metal's p."}, "notes": ["Our DFT code projects the states on free atoms' orbitals, made orthogonal by Löwdin's method, and our own script averages over energy, so counts and shares are approximate.", "A shell's centre is the mean energy of the middle 80% of its filled states, over all its element's atoms, and its marks are the means around their 10% and 90% points. Its count includes its share of the bonds, so a formally empty shell has one too.", "What a shell has below the lowest energy that is counted, as in the 2s bands of N, O and F, is left out, so its count can be short.", "In our tests against measurement (in arXiv:1505.05245 and arXiv:2007.11150), r²SCAN put the d states of Zn and Cd 1.6 to 3.2 eV too high.", "Energies are from the valence-band top, and states are counted down to −12 eV, or −17 for Zn 3d. A shell may have gaps between its marks, so its centre is a mean and needn't be a level. Weight in a distant band can pull a mark far out, and the centre too.", "The shares of the highest filled and the lowest empty state are means over any states that are degenerate with them. Those within 0.3 eV can differ, since a flatter band nearby can outweigh that state.", "The rest of the states lies in shells that aren't named, such as most elements' outer s, or in no orbital, as between the atoms. Most metals' empty p shells aren't projected on, so their neighbours' counts and shares take in part of that weight.", "The d shell of Ce is wide enough to take in part of the neighbours' states, so its weight in the filled states can be too high.", "These states are calculated without spin–orbit coupling, which would split Ce 4f."], "values": {"filled_shells": {"Ce 5d": {"electrons_per_atom": 1.9, "centre_eV": -3.13, "lower_mark_eV": -8.7, "upper_mark_eV": -1.6}, "Ce 4f": {"electrons_per_atom": 1.0, "centre_eV": -1.46, "lower_mark_eV": -2.8, "upper_mark_eV": -0.6}, "Zn 3d": {"electrons_per_atom": 10.0, "centre_eV": -7.1, "lower_mark_eV": -7.4, "upper_mark_eV": -6.6}, "P 3p": {"electrons_per_atom": 4.4, "centre_eV": -2.59, "lower_mark_eV": -5.8, "upper_mark_eV": -0.8}, "N 2p": {"electrons_per_atom": 3.7, "centre_eV": -2.27, "lower_mark_eV": -3.2, "upper_mark_eV": -1.1}}, "shares_within_0.3_eV_of_the_valence_band_top_percent": {"P 3p": 60, "Ce 4f": 26, "Zn 3d": 4, "N 2p": 4, "Ce 5d": 4, "the rest": 3}, "shares_within_0.3_eV_of_the_conduction_band_bottom_percent": {"Ce 4f": 94, "Ce 5d": 3, "the rest": 2}, "shares_of_the_highest_filled_state_percent": {"P 3p": 57, "Ce 4f": 34, "Zn 3d": 4, "N 2p": 2, "Ce 5d": 1, "the rest": 2}, "shares_of_the_lowest_empty_state_percent": {"Ce 4f": 84, "Ce 5d": 7, "P 3p": 1, "the rest": 9}}, "structure": {"cell": {"a": 3.938, "c": 30.756}, "sites": [["Ce", "6c", 0, 0, 0.1209], ["Zn", "6c", 0, 0, 0.3033], ["P", "6c", 0, 0, 0.386], ["N", "6c", 0, 0, 0.1948]], "relaxed_in": "r²SCAN", "starting_structure": "a calculated one, made by putting other elements into a structure from the Materials Project or the Crystallography Open Database and relaxing it with the learned potential PET-OMat"}, "ground_state": {"method": "r²SCAN", "program": "our DFT code", "energy_above_hull_meV_per_atom": 0, "magnetic_order": "none"}, "notes_on_the_results": {"notes": ["The remaining notes are on the crystal's structure and ground state.", "At its size, the gap in r²SCAN is typically 20 to 40% too narrow, by our tests, and can be under half the real one."]}, "run_times": {"this_property": ["Our DFT code, r²SCAN single point with density of states (8 atoms, 9×9×9 k-mesh, 16×16×16 k-mesh for the density of states): 31 s on 16 vCPUs (Intel Xeon)."]}}